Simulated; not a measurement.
{"formula": "Bi2Se3", "space_group": "R-3m", "property": "the cohesive energy", "method": {"name": "diffusion Monte Carlo on cohesion, starting from the crystal as relaxed in r²SCAN+rVV10", "program": "QMCPACK 4.4.0; Quantum ESPRESSO 7.5", "as_run": ["QMCPACK calculated the energy by diffusion Monte Carlo, with the nodes of LDA's orbitals, for the structure that r²SCAN+rVV10 relaxed, and moved no atom."], "by_quantity": ["cohesive energy: diffusion Monte Carlo"], "in_general": "Fixed-node diffusion Monte Carlo on LDA's orbitals with ccECP pseudopotentials, extrapolated from two supercells and two time steps, without vibrations or spin–orbit coupling. In our tests this set-up missed twelve simple crystals' measurements without zero-point energy (Goldzak et al., 2022) by 0.05 eV per atom on average and 0.12 at most. r²SCAN's average was 0.06. This set-up missed some compounds of Ti or later groups' metals by up to 0.8. Quantum ESPRESSO gives the crystal's orbitals and size corrections, and QMCPACK its energy. The free atoms are QMCPACK's on PySCF's orbitals, or PySCF's alone for H, Li, Be, Na and Mg. Our own scripts extrapolate the energies.", "caveats": ["In our tests, compounds of Ga, Ge, In, Sn, Pb and Bi, whose pseudopotentials have the outer d shell in the core, were bound from 0.5 eV too strongly to 1.2 too weakly for each such atom, so the cohesive energy of Bi₂Se₃ may be off by up to 0.48 eV per atom, beyond its error.", "Spin–orbit coupling, which is left out, lowers the free atoms by about 0.44 eV per atom, by measured or calculated levels, so the cohesive energy of Bi₂Se₃ is too high by up to about that much, here and in a functional alike.", "The error is that of the walks' statistics and of the extrapolation from two supercells to an endless crystal, with an allowance for the fixed nodes and the pseudopotentials. That allowance, 0.06 eV per atom, mostly cancels between two forms of one formula. But a run scatters by about 0.02, or about its statistical error where that is larger, and such scatter doesn't cancel."]}, "notes": ["QMCPACK calculated the energy by diffusion Monte Carlo, with the nodes of LDA's orbitals, for the structure that r²SCAN+rVV10 relaxed, and moved no atom.", "The error is that of the walks' statistics and of the extrapolation from two supercells to an endless crystal, with an allowance for the fixed nodes and the pseudopotentials. That allowance, 0.06 eV per atom, mostly cancels between two forms of one formula. But a run scatters by about 0.02, or about its statistical error where that is larger, and such scatter doesn't cancel. The statistical error is a chosen aim, which longer walks would lower."], "values": {"cohesive_energy_by_diffusion_Monte_Carlo_in_eV_per_atom": 2.88, "correction_by_diffusion_Monte_Carlo_to_the_cohesive_energy_in_eV_per_atom": null}, "structure": {"cell": {"a": 4.144, "c": 29.347}, "sites": [["Bi", "6c", 0, 0, 0.3992], ["Se", "3a", 0, 0, 0], ["Se", "6c", 0, 0, 0.2145]], "relaxed_in": "r²SCAN+rVV10", "starting_structure": "a measured one from the Crystallography Open Database"}, "notes_on_the_results": {"notes": ["Cohesive energy by diffusion Monte Carlo: 2.88 ± 0.10 eV per atom, from free atoms with the same pseudopotentials, without zero-point motion.", "r²SCAN+rVV10 itself gives 3.08 eV per atom. The difference, −0.20, doesn't count as a correction, since this set-up may have a larger error for such a compound.", "The walks were in supercells of 10 and 45 atoms at a time step of 0.025 Ha⁻¹, and in the smaller at 0.05 too. Their cohesive energies were first corrected in LDA, by +0.869 and −0.046 eV per atom for their k-points, and by −0.540 and −0.120 for their size, after Kwee, Zhang and Krakauer (2008). The extrapolation to an endless crystal then changes the larger's by +0.059, and that to no time step by −0.010. The walks' statistics alone give an error of 0.033. In our tests, compounds of Ga, Ge, In, Sn, Pb and Bi, whose pseudopotentials have the outer d shell in the core, were bound from 0.5 eV too strongly to 1.2 too weakly for each such atom, so the cohesive energy of Bi₂Se₃ may be off by up to 0.48 eV per atom, beyond its error. Spin–orbit coupling, which is left out, lowers the free atoms by about 0.44 eV per atom, by measured or calculated levels, so the cohesive energy of Bi₂Se₃ is too high by up to about that much, here and in a functional alike."], "on_the_method": {"uncertainty_of_the_calculation": {"cohesive energy": "0.1 eV per atom"}}}, "run_times": {"this_calculation": ["Quantum ESPRESSO, LDA ground states without and with the KZK finite-size correction (5 atoms, 72 k-points, 120 Ry cutoff): 47 s on 16 vCPUs (AMD EPYC)."]}}